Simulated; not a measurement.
{"formula": "Na2Co(H2P2O7)2·4H2O", "space_group": "P2_1/m", "property": "altermagnetism and spin splitting", "method": {"name": "r²SCAN+U+rVV10 (U = 2.3 eV on Co)", "program": "dft", "known_error": "Its classing of a given order agreed with a second analysis for all 137 antiferromagnets in our tests, so it is as sure as the calculated order and structure."}, "notes": ["These values belong to the calculated collinear order, which may well not be the real one, and another order would have others.", "The remaining notes are on the crystal's structure and ground state.", "In our tests on oxides, the gap in r²SCAN with a U missed measured ones by 0.5 eV on average, and was about as often too wide as too narrow.", "r²SCAN+U+rVV10 can choose the wrong magnetic order, or give one to a crystal that really has none."], "caution": "The crystal's structure or ground state is in some doubt; see the notes after the results.", "values": {"is_altermagnet": false, "largest_spin_moment_within_a_sphere_μB": 2.65}, "structure": {"cell": {"a": 7.82, "b": 11.445, "c": 8.977, "beta": 112}, "sites": [["Na", "2e", 0.0172, 0.25, 0.0466], ["Na", "2e", 0.7553, 0.25, 0.5901], ["Co", "2e", 0.473, 0.25, 0.2372], ["H", "2e", 0.0821, 0.25, 0.391], ["H", "2e", 0.8725, 0.25, 0.3073], ["H", "4f", 0.1092, 0.1813, 0.785], ["H", "4f", 0.1591, 0.5194, 0.8368], ["H", "4f", 0.2532, 0.5024, 0.3769], ["H", "4f", 0.3777, 0.181, 0.4853], ["H", "4f", 0.3753, 0.6828, 0.9731], ["P", "4f", 0.3017, 0.5107, 0.1489], ["P", "4f", 0.2991, 0.501, 0.6682], ["O", "2e", 0.0393, 0.25, 0.7913], ["O", "2e", 0.4362, 0.25, 0.4579], ["O", "2e", 0.5557, 0.25, 0.0418], ["O", "2e", 0.985, 0.25, 0.2863], ["O", "4f", 0.1486, 0.0279, 0.7381], ["O", "4f", 0.201, 0.583, 1.002], ["O", "4f", 0.2587, 0.561, 0.2932], ["O", "4f", 0.2634, 0.0729, 0.5213], ["O", "4f", 0.2785, 0.1196, 0.1359], ["O", "4f", 0.3164, 0.6297, 0.6441], ["O", "4f", 0.4842, 0.0424, 0.8104]], "relaxed_in": "r²SCAN+U+rVV10 (U = 2.3 eV on Co)", "starting_structure": "a calculated one from the Materials Project"}, "ground_state": {"method": "r²SCAN+U+rVV10", "program": "dft", "energy_above_hull_meV_per_atom": 16, "magnetic_order": "antiferromagnetic", "kind_of_order_is_decided_in_this_method": false}, "notes_on_the_results": {"notes": ["In the calculated order, spins are opposed in all of the Co–Co pairs at 7.24 Å and in all at 7.33 Å. The real crystal's pattern can be another.", "It isn't an altermagnet, since an inversion takes one spin's atoms to the other's, which makes the two spins' bands the same at every k-point. None of the orders that were searched is one.", "The remaining notes are on the crystal's structure and ground state.", "The magnetic order is undecided, since the lowest states are too close to rank with confidence. The spins lie 7.2 Å or more apart and hardly couple, so they would be paramagnetic at all but the lowest temperatures."]}}